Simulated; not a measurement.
{"formula": "Co0.75Zn0.25TiO3", "space_group": "R-3", "property": "random alloy", "of": {"alloy": "Co1-xZnxTiO3", "x": 0.25}, "method": {"name": "r²SCAN+U (U = 2.3 eV on Co and 1.4 eV on Ti) on a special quasirandom cell of 80 atoms, at 0 K and without the entropy of mixing; the gap is HSE06's without spin–orbit coupling, from that cell's highest filled level to its lowest empty one", "program": "The DFT code, and icet 4.0 for the arrangement", "known_error": "In our tests on 44 magnetic insulators of 3d metals, HSE06 missed the measured gap, mostly an edge of absorption, by 0.7 eV on average, and was usually too wide."}, "notes": ["The gap is that of one small arrangement, whose outermost levels may lie on a few atoms, so it can differ in a larger cell.", "In our tests two codes' mixing energies differed by up to 1.3 meV per atom, which here would be 0.03 eV in the interaction parameter.", "r²SCAN+U can choose the wrong magnetic order for an end member, or give one to a crystal that really has none.", "The cell holds only 4 Zn atoms, so it is a rough stand-in for a random alloy.", "The distances are means over each shared site's 6 nearest atoms.", "The formation energy is relative to Co's fitted energy, hcp Zn, Ti's fitted energy and O₂'s fitted energy."], "values": {"band_gap_eV": 3.68, "mixing_energy_meV_per_atom": 0.6, "interaction_parameter_eV_per_shared_site": 0.016, "formation_energy_eV_per_atom": -2.547, "net_spin_moment_μB_per_atom": 0.0, "mean_sizes_of_spin_moments_in_atomic_spheres_μB": {"Co": 2.59}, "density_g_per_cm3": 5.02, "volume_Å3_per_atom": 10.35, "volume_above_vegards_law_percent": 0.0, "mean_nearest_neighbour_distances_Å": {"Co–O": 2.12, "Zn–O": 2.12}}, "structure": {"cell": {"a": 5.081, "c": 13.886}, "sites": [[{"Co": 0.75, "Zn": 0.25}, "6c", 0, 0, 0.1421], ["Ti", "6c", 0, 0, 0.3544], ["O", "18f", 0.0179, 0.3716, 0.9208]], "relaxed_in": "r²SCAN+U", "starting_structure": "one between the relaxed CoTiO3 and ZnTiO3, both begun in the structure of CoTiO3, which is a measured one from the Crystallography Open Database"}, "ground_state": {"method": "r²SCAN+U", "program": "dft", "energy_above_hull_meV_per_atom": 3}, "notes_on_the_results": {"notes": ["The cell's spins were started in the antiferromagnetic order that was found for CoTiO3, with its ions' orbitals filled as in the end members. No other start was tried, so a lower state may exist, and a real alloy's spins may be disordered. The mixing energy is taken from each end member's own lowest state, which for ZnTiO3 has no moments.", "The search for the arrangement kept half of the Zn atoms on the sites of each direction of spin, as a random alloy has them on average.", "The structure is the supercell's average, in CoTiO3's symmetry, and the atoms lie up to 0.05 Å from its sites. A learned potential took the relaxation's first steps, and DFT finished it."]}, "run_times": {"this_property": ["r²SCAN+U single point, 12 runs: from 6 s (10 atoms, 98 k-points, spin-polarised) to 9 s (20 atoms, 49 k-points, spin-polarised, light settings) on 4 vCPUs (AMD EPYC), summing to 85 s.", "r²SCAN+U single point, 8 runs (spin-polarised): from 7 s (10 atoms, 432 k-points) to 6.6 min (80 atoms, 48 k-points) on 16 vCPUs, summing to 7.8 min.", "r²SCAN+U search for the lowest filling of the orbitals, 2 runs (spin-polarised, light settings): 7 s (20 atoms, 16 k-points) and 20 s (10 atoms, 3×3×3 k-mesh) on 4 vCPUs (AMD EPYC).", "r²SCAN+U relaxation, 2 runs (spin-polarised): 7 s (10 atoms, 98 k-points, 6 steps) and 6.2 min (80 atoms, 3×3×3 k-mesh, 5 steps) on 16 vCPUs.", "r²SCAN+U single point with band energies, 4 runs (spin-polarised): from 10 s (20 atoms, 256 k-points, bands at 14 k-points) to 13 min (80 atoms, 48 k-points, bands at 36 k-points) on 16 vCPUs, summing to 24 min.", "The learned potential PET-MAD, first guess at the structure, which DFT may not use (10 atoms): 15 s on 4 vCPUs (AMD EPYC).", "r²SCAN+U single point, 2 runs (10 atoms): 9 s (98 k-points, spin-polarised) and 11 s (432 k-points) on 4 vCPUs (AMD EPYC).", "r²SCAN+U relaxation (10 atoms, 98 k-points, 6 steps): 11 s on 4 vCPUs (AMD EPYC).", "r²SCAN+U single point with band energies, 3 runs (10 atoms, 432 k-points): from 12 s (bands at 31 k-points) to 18 s (bands at 91 k-points) on 4 vCPUs (AMD EPYC), summing to 44 s.", "The learned potential PET-OMat, relaxations of the shaken end members, with the choice of their supercell (80 atoms): 47 s on 4 vCPUs (AMD EPYC).", "icet and the learned potential PET-OMat, search for a special quasirandom structure, and its relaxation to start DFT from, 2 runs (80 atoms): 32 to 39 s each on 4 vCPUs (AMD EPYC).", "HSE06 single point with band energies (80 atoms, 8 k-points, bands at 1 k-point, spin-polarised): 8.5 min on 32 vCPUs (Intel Xeon).", "Together these used 15 vCPU-hours.", "Its runs, timed or not, include those on its pure end members."]}}